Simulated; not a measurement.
{"formula": "K2SnCl6", "space_group": "P2_1/c", "property": "relaxed structure and formation energy", "method": {"name": "r²SCAN+rVV10", "program": "dft", "known_error": "On compounds with a large volume per atom in our tests, it missed measured formation enthalpies by 0.06 eV per atom and volumes by 1.7% on average. Its competing phases and elements may have used one too. Put on one zero, their energies agreed within 0.13 meV per atom in nine of ten, but about one magnetic run in fifty ended in another state."}, "notes": ["A learned potential took the relaxation's first steps, and DFT finished it. No distortion of lower symmetry was looked for, except any that an order of spins or orbitals brings, so the crystal may be unstable against one.", "The values with spin–orbit coupling rest on a further run, with no atom moved. All the others leave it out.", "The hull is built from a list of measured and predicted phases of these elements, in the same method. Most of those were relaxed by a learned potential and then loosely by DFT, which in a few left the potential's cell as it was.", "A label such as Cl1 counts that element's sites, in the structure's order.", "The formation energy is relative to bcc K, grey Sn and Cl₂ molecules.", "The gap of a halide in r²SCAN+rVV10 is typically 25 to 35% too narrow, by our tests."], "structure": {"cell": {"a": 6.971, "b": 7.027, "c": 12.095, "beta": 124.76}, "sites": [["K", "4e", 0.2633, 0.044, 0.7514], ["Sn", "2a", 0, 0, 0], ["Cl", "4e", 0.1887, 0.0006, 0.2431], ["Cl", "4e", 0.2287, 0.7197, 0.0237], ["Cl", "4e", 0.3086, 0.2065, 0.0293]], "relaxed_in": "r²SCAN+rVV10", "before_relaxation": {"source": "a calculated one from the Materials Project", "space_group": "P2_1/c", "cell": {"a": 7.103, "b": 7.179, "c": 12.256, "beta": 125.09}, "sites": [["K", "4e", 0.2615, 0.0478, 0.7508], ["Sn", "2a", 0, 0, 0], ["Cl", "4e", 0.1831, 0.0036, 0.2405], ["Cl", "4e", 0.2252, 0.7233, 0.0263], ["Cl", "4e", 0.3076, 0.2001, 0.0313]]}}, "values": {"formation_energy_eV_per_atom": -1.795, "energy_above_hull_meV_per_atom": 0, "cohesive_energy_eV_per_atom": 3.26, "band_gap_eV": 3.27, "gap_is_direct": true, "least_direct_gap_eV": 3.27, "density_g_per_cm3": 2.79, "volume_Å3_per_atom": 27.04, "magnetic_order": "none", "formation_energy_with_spin_orbit_eV_per_atom": -1.793, "band_gap_with_spin_orbit_eV": 3.26, "least_direct_gap_with_spin_orbit_eV": 3.26, "dimensions_of_bonding": 3, "is_polar": false, "nearest_neighbours_Å": {"Sn–Cl": 2.44, "K–Cl": 3.16}, "neighbours": {"K": "10 Cl at 3.16 to 3.86 Å [2 more Cl at 4.12 to 4.20 Å]", "Sn": "6 Cl (2 at 2.44 and 4 at 2.45 Å) [SnCl₆ octahedron]", "Cl1": "1 Sn at 2.44 Å and 4 K (2 at 3.20 to 3.23 and 2 at 3.80 to 3.86 Å)", "Cl2": "1 Sn at 2.45 Å and 3 K (1 at 3.21, 1 at 3.37 and 1 at 3.42 Å)", "Cl3": "1 Sn at 2.45 Å and 3 K (1 at 3.16, 1 at 3.37 and 1 at 3.39 Å)"}, "lowest_mixture_of_other_formulas": [{"formula": "SnCl4", "space_group": "P2_1/c", "share_of_atoms": 0.556, "formation_energy_eV_per_atom": -1.183, "structure_is_from": "the Materials Project"}, {"formula": "KCl", "space_group": "Fm-3m", "share_of_atoms": 0.444, "formation_energy_eV_per_atom": -2.288, "structure_is_from": "the Materials Project"}], "energy_above_that_mixture_meV_per_atom": -121}, "measured": ["Measured on K2SnCl6 (cubic, Fm-3m): density 2.71 g/cm³.", "Measured on K2SnCl6 (cubic I1_1, Fm-3m): density 2.7 g/cm³.", "Measured on K2SnCl6 (Fm-3m): formation enthalpy -1518 kJ/mol (single crystal, 298 K).", "Measured on K2SnCl6 (Fm-3m): formation enthalpy -1477 kJ/mol (298 K).", "Measured on K2SnCl6 (P4/mnc): volume 27.61 Å³/atom (diffraction)."], "notes_on_the_results": {"notes": ["Another structure of this formula, a measured one (COD 2106487) in space group P4/mnc, lies 2 meV per atom above the crystal, which counts as a tie, and has nearly the same volume.", "The relaxed crystal is itself among the listed phases, one from the Materials Project, and the Materials Project or the COD lists a sample in its space group.", "No moments survive from a start with parallel spins.", "The band gap is direct, at Γ."]}, "run_times": {"relaxation_and_ground_state": ["r²SCAN+rVV10 single point, 2 runs (18 atoms): 11 s (90 k-points) and 13 s (24 k-points, spin-polarised) on 16 vCPUs (AMD EPYC).", "r²SCAN+rVV10 single point (18 atoms, 18 k-points): 13 s on 4 vCPUs (AMD EPYC).", "r²SCAN+rVV10 relaxation (18 atoms, 24 k-points, 6 steps): 13 s on 16 vCPUs (AMD EPYC).", "r²SCAN+rVV10 single point with band energies, 3 runs (18 atoms, 24 k-points): from 9 s (bands at 27 k-points) to 13 s (bands at 69 k-points) on 16 vCPUs (AMD EPYC), summing to 34 s.", "r²SCAN+rVV10+SOC single point with band energies (18 atoms, 18 k-points, bands at 12 k-points): 18 s on 16 vCPUs (AMD EPYC).", "Together these used 25 vCPU-minutes."]}}